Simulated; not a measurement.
{"title": "On bare β-Ga₂O₃(010), SiF₄ hands one F to one Ga atom, while the rest of it bonds to an O atom", "sort": "barrier of a ligand's transfer to an oxide", "process": "A model of a step in thermal atomic layer etching. Materials and reagents are varied systematically, so this pair needn't be a known or workable etch.", "equation": "O* + SiF₄ → O–SiF₃* + F*", "notation": "A star marks what is bound to the surface. Each gas is the one written molecule, though some would condense or form dimers, as those of Al and Ga do strongly.", "surface": "bare β-Ga₂O₃(010). The reacting atom is one of the top Ga atoms, chosen for its low coordination. It starts with 3 O as neighbours. Only paths that hand the ligand to that atom were searched.", "series": [{"series": "On oxides, SiF₄ hands one F to a metal atom, while the rest of it bonds to an O atom", "what_changes": "the surface", "here": "bare β-Ga₂O₃(010)"}, {"series": "On bare β-Ga₂O₃(010), a reagent hands one F to one Ga atom, while the rest of it bonds to an O atom", "what_changes": "the reagent", "here": "SiF₄"}, {"series": "On bare β-Ga₂O₃(010), MF₄ hands one F to one Ga atom, while the rest of it bonds to an O atom", "what_changes": "the central atom M", "here": "Si"}], "method": {"slab": "The slab was cut from the bulk crystal, with 6 planes, of which the lowest 2 are held. Its back is bare and relaxed. For this record DFT relaxed all but the 40 held atoms of the slab's 120 (Ga₄₈O₇₂), in a periodic cell of 11.59 by 12.21 Å at 104° (1.37 nm²) that is 22.5 Å high.", "dft": "Plane-wave PAW DFT, with a cutoff of 570 eV (around which the plane waves fade out), the Γ point alone, Gaussian smearing of 0.02 eV and a dipole correction. Each gas is one molecule in a box, at the same cutoff. Structures were converged on r²SCAN+rVV10's own forces, to 0.03 eV/Å unless a doubt says otherwise, by our optimiser, in which a learned potential only chooses the next point. Each energy is then a single point with a search for lower electronic states, magnetic ones included. The values in HSE06-D3(BJ), rev-vdW-DF2, RPBE and ωB97M-V are such single points on r²SCAN+rVV10's structures, and not those methods' own minima or saddles. RPBE has no dispersion term, so can put a state that dispersion binds, as it does a large adsorbed molecule, far too high.", "search": "Paths were searched with the potential PET-MAD (PET-MAD-S 1.6, learned from r²SCAN without spin), with D3(BJ) added. From 32 choices of reacting atoms it relaxed 213 poses with the bonds half made, tried to climb from 29 of them to saddles, and drove the bonds from 20 other starts, and found 30 paths, repeats included. The choices were of these sorts: Si goes to a bridging O of the same Ga atom; Si goes to a bridging O that isn't bonded to that Ga atom. 5 of the lowest paths were then tried in DFT. The record gives one that runs downhill from the gas if there is one, and otherwise the lowest, preferring those without side reactions. Each saddle has a negative curvature in DFT, and was followed down on both sides. A lower path, or another reaction altogether, may exist. The chosen path began with the reagent's centre already on the anion, so DFT also sought the way there, by drawing that bond apart. DFT relaxed the adsorbed complex from a given start, which came from a separate calculation of this gas's adsorption anywhere on this face.", "zero_point_terms": "They are harmonic, from the vibrations of 11 atoms at and around the reacting bonds, with all the others held.", "warnings": "The optimiser's points go through the program's interface for dynamics, which can warn of a trajectory's energy whenever the search jumps to an unrelated structure. A real change of electronic state at a given structure shows against its single point, and is then listed as a doubt."}, "known_errors": ["This sort of step hasn't been checked against measurements on surfaces.", "A search with twice the effort and another seed led DFT to a highest saddle or a product over 0.1 eV lower in 8 of 28 repeated cases (by up to 1.19 eV), and to another sort of outcome in 3. On bare oxides alone, it found a lower one in 4 of 7. A finer k-mesh changed 14 cases' energies by 0.003 eV on average (0.4% of their mean size), and by at most 0.01.", "Molecules and crystals passed our check of the changes between like cases, against measured or tabulated enthalpies, which include the vibrations that these energies lack. r²SCAN+rVV10's mean errors, with their shares of the enthalpies' mean size, were 0.17 eV (5%) for 19 sublimations of halides, 0.10 eV (9%) for 13 gaseous dimers and adducts, 0.31 eV (33%) for 9 gas reactions that each exchange two to four F for Cl (half of it from InF₃ alone) and 0.33 eV (35%) for 4 reactions that form gaseous acetylacetonates. In the first two groups its values mostly lie above the enthalpies. On r²SCAN+rVV10's structures the four shares were 4, 8, 50 and 52% in HSE06-D3(BJ); 11, 10, 39 and 46% in rev-vdW-DF2; 43, 42, 41 and 53% in RPBE; 4, 5, 35 and 24% in ωB97M-V.", "Energies are electronic ones, extrapolated to no smearing, with no zero-point, thermal or entropy terms and no spin–orbit coupling. They hold for this slab and coverage, and the slab's size wasn't varied for this case.", "Products in which the halogen has also taken the site of one of the surface's O weren't sought, so the series leave out the few that turned up. "], "doubts": ["Some of these results are doubtful; see the notes after them."], "reacting_bonds": {"site_and_mechanism": "Si goes to a bridging O of the same Ga atom", "bonds_to_form": ["F124–Ga104", "Si121–O116"], "bonds_to_break": ["Si121–F124"], "bonds_free_to_break_or_stay": ["O116–Ga104"]}, "outcome": "One saddle was found on the path.", "values": [{"quantity": "barrier, for a later part of the step", "definition": "The energy of the saddle less that of the adsorbed complex. The path itself starts 0.13 eV above the latter, and no barrier between those two was calculated.", "eV": {"r²SCAN+rVV10": 0.29, "HSE06-D3(BJ)": 0.31, "rev-vdW-DF2": 0.22, "RPBE": 0.12, "ωB97M-V": 0.27}, "agreement": "The slab's 4 methods with dispersion span 0.09 eV, or 31% of r²SCAN+rVV10's value.", "zero_point_term_to_add_eV": {"r²SCAN+rVV10": -0.01}}, {"quantity": "saddle's energy from the gas, for a later part of the step", "definition": "The energy of the saddle less that of the reactants apart. It's negative where the saddle lies below the gas's level.", "eV": {"r²SCAN+rVV10": -1.97, "HSE06-D3(BJ)": -1.84, "rev-vdW-DF2": -1.46, "RPBE": -0.44, "ωB97M-V": -1.98}, "agreement": "The slab's 4 methods with dispersion agree on the sign, and span 0.52 eV, or 26% of r²SCAN+rVV10's value. RPBE, without dispersion, has the same sign as r²SCAN+rVV10.", "zero_point_term_to_add_eV": {"r²SCAN+rVV10": 0.03}}, {"quantity": "reverse barrier, for a part of the step", "definition": "The energy of the saddle less that of the path's end.", "eV": {"r²SCAN+rVV10": 0.23, "HSE06-D3(BJ)": 0.27, "rev-vdW-DF2": 0.29, "RPBE": 0.42, "ωB97M-V": 0.25}, "agreement": "The slab's 4 methods with dispersion span 0.06 eV, or 26% of r²SCAN+rVV10's value.", "zero_point_term_to_add_eV": {"r²SCAN+rVV10": 0.0}}, {"quantity": "adsorption energy", "definition": "The energy of the adsorbed complex less that of the reactants apart. It's negative where the gas binds. That state is a chemically bound adduct, with Si121–O119 formed.", "eV": {"r²SCAN+rVV10": -2.26, "HSE06-D3(BJ)": -2.15, "rev-vdW-DF2": -1.68, "RPBE": -0.57, "ωB97M-V": -2.25}, "agreement": "The slab's 4 methods with dispersion agree on the sign, and span 0.58 eV, or 26% of r²SCAN+rVV10's value. RPBE, without dispersion, has the same sign as r²SCAN+rVV10.", "zero_point_term_to_add_eV": {"r²SCAN+rVV10": 0.04}}, {"quantity": "reaction energy", "definition": "The energy of the path's end less that of the reactants apart. It's negative where the step releases energy. The product is the minimum in which this path ends, and may not be the lowest.", "eV": {"r²SCAN+rVV10": -2.2, "HSE06-D3(BJ)": -2.11, "rev-vdW-DF2": -1.74, "RPBE": -0.87, "ωB97M-V": -2.23}, "agreement": "The slab's 4 methods with dispersion agree on the sign, and span 0.49 eV, or 22% of r²SCAN+rVV10's value. RPBE, without dispersion, has the same sign as r²SCAN+rVV10.", "zero_point_term_to_add_eV": {"r²SCAN+rVV10": 0.03}}, {"quantity": "reaction energy to the lowest product found", "definition": "The same equation's energy, to the lowest product of a separate search over sites and conformers, which a learned potential proposed and DFT relaxed. No path to that product was calculated. This case's series take this value. Its route or site: Si goes to a bridging O of the same Ga atom. In it Ga104 is bonded to O116, O98, O111 and F125; O111 is bonded to Si121 and Ga104; Si121 is bonded to F124, F123, O111 and F122; F125 is bonded to Ga104 and Ga102.", "eV": {"r²SCAN+rVV10": -2.64, "HSE06-D3(BJ)": -2.6, "rev-vdW-DF2": -2.15, "RPBE": -1.48, "ωB97M-V": -2.66}, "agreement": "The slab's 4 methods with dispersion agree on the sign, and span 0.51 eV, or 19% of r²SCAN+rVV10's value. RPBE, without dispersion, has the same sign as r²SCAN+rVV10."}], "rate_constants": {"about": "log₁₀ of rates in s⁻¹ over one saddle at one site, by harmonic transition-state theory. Each takes its method's energies, and r²SCAN+rVV10's quantum vibrations of the atoms that the zero-point terms cover, with those under 50 cm⁻¹ raised to that. The spread is that of the methods with dispersion. It isn't the whole error, since tunnelling, other paths, anharmonic motion and the other atoms' entropy are left out. None is given where a barrier is too low for the theory, or from a molecule that the method binds by under 3kT. They haven't been checked against measurements, and aren't rates of growth or etching.", "tables": [{"of": "From the adsorbed complex over the saddle. The molecule can desorb instead, so this doesn't rank gases by how readily they react. That saddle is only a later part's, and an earlier one may lie higher.", "rates": [{"celsius": 150, "log10_per_second": {"r²SCAN+rVV10": 9.3, "HSE06-D3(BJ)": 9.0, "rev-vdW-DF2": 10.1, "RPBE": 11.3, "ωB97M-V": 9.5}, "spread_in_decades": 1.1}, {"celsius": 250, "log10_per_second": {"r²SCAN+rVV10": 10.0, "HSE06-D3(BJ)": 9.7, "rev-vdW-DF2": 10.6, "RPBE": 11.5, "ωB97M-V": 10.1}, "spread_in_decades": 0.9}, {"celsius": 350, "log10_per_second": {"r²SCAN+rVV10": 10.4, "HSE06-D3(BJ)": 10.2, "rev-vdW-DF2": 10.9, "RPBE": 11.7, "ωB97M-V": 10.5}, "spread_in_decades": 0.7}]}, {"of": "Backwards from the path's end over the saddle. That saddle is only a later part's, and an earlier one may lie higher.", "rates": [{"celsius": 150, "log10_per_second": {"r²SCAN+rVV10": 9.5, "HSE06-D3(BJ)": 9.0, "rev-vdW-DF2": 8.8, "RPBE": 7.1, "ωB97M-V": 9.3}, "spread_in_decades": 0.7}, {"celsius": 250, "log10_per_second": {"r²SCAN+rVV10": 10.0, "HSE06-D3(BJ)": 9.6, "rev-vdW-DF2": 9.4, "RPBE": 8.1, "ωB97M-V": 9.8}, "spread_in_decades": 0.6}, {"celsius": 350, "log10_per_second": {"r²SCAN+rVV10": 10.3, "HSE06-D3(BJ)": 10.0, "rev-vdW-DF2": 9.9, "RPBE": 8.8, "ωB97M-V": 10.2}, "spread_in_decades": 0.4}]}]}, "states": {"about": "All of these are r²SCAN+rVV10's, unless a key names another method. An atom's number is its place in the cell, and a bonded neighbour is any atom within about 1.3 times the sum of the covalent radii, which at a saddle can be a mere contact. Energies count from the surface before the step, with any arriving gas far away. An imaginary wavenumber is from DFT's curvature along a direction that the optimiser's model gave, so its size is a lower limit. A slab's gap and edges are those of the whole thin slab at its k-points, surface states and underside included, so they aren't the material's own. Where a molecule has no bound empty level, its LUMO is a state of its box. The dipole is the whole cell's, and is positive where its positive end is on top.", "in_order": [{"state": "the surface before the step", "is": "a minimum", "lengths_Å": {"O116–Ga104": 1.79}, "bonded_neighbours_Å": {"Ga104": "O111 1.73, O116 1.79, O98 1.83", "O116": "Ga104 1.79, Ga108 1.88, Ga86 2.13"}, "bader_charges_e": {"Ga104": 1.85, "O116": -1.25}, "gap_eV": {"r²SCAN+rVV10": 1.92, "HSE06-D3(BJ)": 3.11}, "band_edges_from_the_vacuum_eV": {"r²SCAN+rVV10": {"highest_filled": -6.41, "lowest_empty": -4.48}, "HSE06-D3(BJ)": {"highest_filled": -7.19, "lowest_empty": -4.08}}, "dipole_e_Å": 0.0}, {"state": "the arriving gas", "is": "a molecule of SiF₄", "lengths_Å": {"Si121–F124": 1.56}, "bonded_neighbours_Å": {"Si121": "F125 1.56, F123 1.56, F124 1.56, F122 1.56", "F124": "Si121 1.56"}, "bader_charges_e": {"Si121": 3.4, "F124": -0.85}, "homo_lumo_gap_eV": {"r²SCAN+rVV10": 10.54, "HSE06-D3(BJ)": 11.55}}, {"state": "the adsorbed complex", "is": "a minimum off the path, the lowest that was found with the gas whole, which may lie at another site", "energy_eV": -2.26, "lengths_Å": {"Si121–F124": 1.77, "Si121–O119": 1.85, "Si121–O118": 1.85}, "bonded_neighbours_Å": {"O118": "Ga84 1.84, Ga108 1.88, Si121 1.85", "O119": "Ga81 1.84, Ga105 1.88, Si121 1.85", "Si121": "F125 1.61, F122 1.61, F123 1.77, F124 1.77, O119 1.85, O118 1.85", "F124": "Si121 1.77, Ga105 1.96"}, "bader_charges_e": {"O118": -1.4, "O119": -1.4, "Si121": 3.39, "F124": -0.83, "sum over the atoms from the gas": 0.01}, "gap_eV": {"r²SCAN+rVV10": 1.97, "HSE06-D3(BJ)": 3.16}, "dipole_e_Å": -0.64, "other_bonds_since_the_reactants": "Ga105–F124, Ga108–F123, O118–Si121 and O119–Si121 formed"}, {"state": "the path's start", "is": "a minimum", "energy_eV": -2.13, "lengths_Å": {"F124–Ga104": 2.06, "Si121–O116": 1.76, "Si121–F124": 1.8, "O116–Ga104": 1.86}, "bonded_neighbours_Å": {"Ga104": "O111 1.74, O98 1.86, O116 1.86, F124 2.06", "O116": "Si121 1.76, Ga104 1.86, Ga86 1.96, Ga108 2.23", "Si121": "F125 1.59, F123 1.76, F122 1.76, F124 1.80, O116 1.76, O112 1.79", "F124": "Si121 1.80, Ga104 2.06"}, "bader_charges_e": {"Ga104": 1.95, "O116": -1.45, "Si121": 3.39, "F124": -0.81, "sum over the atoms from the gas": 0.07}, "gap_eV": {"r²SCAN+rVV10": 1.84, "HSE06-D3(BJ)": 3.02}, "dipole_e_Å": -0.48, "other_bonds_since_the_reactants": "Ga102–F123, Ga108–F122 and O112–Si121 formed, and Ga85–O115 parted"}, {"state": "the saddle", "is": "a saddle", "energy_eV": -1.97, "lengths_Å": {"F124–Ga104": 1.81, "Si121–O116": 1.72, "Si121–F124": 2.38, "O116–Ga104": 1.94}, "angles_deg": {"Si121–F124–Ga104": 93, "O116–Ga104–F124": 81, "F124–Si121–O116": 71, "Ga104–O116–Si121": 113}, "imaginary_wavenumber_per_cm": 109, "bonded_neighbours_Å": {"Ga104": "O111 1.76, O98 1.88, O116 1.94, F124 1.81", "O116": "Si121 1.72, Ga104 1.94, Ga86 2.02, Ga108 2.20", "Si121": "F125 1.58, F123 1.74, F122 1.76, O112 1.69, O116 1.72", "F124": "Ga104 1.81"}, "bader_charges_e": {"Ga104": 1.98, "O116": -1.48, "Si121": 3.37, "F124": -0.74, "sum over the atoms from the gas": 0.12}, "gap_eV": {"r²SCAN+rVV10": 1.87, "HSE06-D3(BJ)": 3.04}, "dipole_e_Å": -0.6, "other_bonds_since_the_reactants": "O89–Ga103, Ga102–F123, Ga108–F122 and O112–Si121 formed, and Ga85–O115 parted"}, {"state": "the path's end", "is": "a minimum", "energy_eV": -2.2, "lengths_Å": {"F124–Ga104": 1.74, "Si121–O116": 1.68, "Si121–F124": 3.45, "O116–Ga104": 1.97}, "bonded_neighbours_Å": {"Ga104": "F124 1.74, O111 1.77, O98 1.89, O116 1.97", "O116": "Si121 1.68, Ga104 1.97, Ga108 1.99", "Si121": "F125 1.57, F122 1.70, F123 1.78, O112 1.67, O116 1.68", "F124": "Ga104 1.74"}, "bader_charges_e": {"Ga104": 1.99, "O116": -1.49, "Si121": 3.37, "F124": -0.73, "sum over the atoms from the gas": 0.12}, "gap_eV": {"r²SCAN+rVV10": 1.85, "HSE06-D3(BJ)": 3.02}, "dipole_e_Å": -0.65, "other_bonds_since_the_reactants": "O89–Ga103, Ga102–F123, Ga108–F122 and O112–Si121 formed, and Ga85–O115 and Ga86–O116 parted"}]}, "structures": {"about": "Positions in Å of the reacting groups and the atoms that hold them, with the vacuum along +z. The minima and saddles are r²SCAN+rVV10's. The slab is periodic in its plane, so two bonded atoms may be printed a cell apart.", "the path's start": "Ga86 7.24 10.01 12.09; O98 4.40 11.82 12.28; Ga102 7.18 13.13 13.54; Ga104 4.23 10.66 13.72; Ga108 5.82 7.58 13.45; O111 2.62 9.99 13.82; O112 8.21 9.94 13.89; O116 5.87 9.81 13.47; Si121 6.78 10.04 14.96; F122 6.55 8.30 15.11; F123 6.83 11.79 14.86; F124 5.13 10.38 15.56; F125 7.51 10.07 16.37", "the saddle": "Ga86 7.21 10.01 12.08; O98 4.41 11.82 12.29; Ga102 7.19 13.12 13.55; Ga104 4.19 10.77 13.83; Ga108 5.79 7.63 13.46; O111 2.66 9.91 13.74; O112 8.28 9.85 13.85; O116 5.86 9.82 13.57; Si121 6.95 9.99 14.89; F122 6.60 8.28 15.13; F123 6.96 11.73 14.85; F124 4.81 10.81 15.53; F125 7.42 10.05 16.39", "the path's end": "Ga86 7.30 9.99 12.01; O98 4.37 11.78 12.33; Ga102 7.11 12.99 13.64; Ga104 4.09 10.78 13.91; Ga108 5.72 7.67 13.50; O111 2.66 9.76 13.69; O112 8.26 9.95 13.76; O116 5.64 9.58 14.07; Si121 7.08 9.80 14.92; F122 7.17 8.10 15.00; F123 6.83 11.57 14.90; F124 4.23 11.70 15.38; F125 7.42 9.94 16.45"}, "notes_on_the_results": {"doubts": ["The bond Si121–O116 is already made at the path's start, so the reagent is chemically bound there. No saddle was located for that bond's forming.", "In the adsorbed complex, from which the barrier counts, the gas is bonded to Ga105, Ga108, O118 and O119 and not to the reacting site. In r²SCAN+rVV10 0.13 eV of that value (45%) is its move from there to the path's start."]}, "run_times": ["search for a molecule's low forms with the learned potential OrbMol-v2 (5 atoms): 18 s on 8 vCPUs (AMD EPYC).", "search for the step's paths with the learned potential PET-MAD and D3(BJ) (125 atoms): 2,674 s on 16 vCPUs (Intel Xeon).", "r²SCAN+rVV10 relaxation, with the learned potential PET-MAD choosing the steps, 8 runs (120 to 125 atoms): 48 to 159 s each on 16 vCPUs (AMD EPYC, AMD EPYC 9755, Intel Xeon).", "r²SCAN+rVV10 single point, with a search for lower electronic states, 11 runs (120 to 125 atoms): 67 to 214 s each on 16 vCPUs (AMD EPYC, AMD EPYC 9755, Intel Xeon, Intel Xeon 6975P-C).", "r²SCAN+rVV10 relaxation of a molecule in the DFT code, with the learned potential PET-MAD choosing the steps (5 atoms): 31 s on 8 vCPUs (AMD EPYC).", "r²SCAN+rVV10 single point of a molecule in the DFT code, with a search for lower electronic states (5 atoms): 36 s on 8 vCPUs (Intel Xeon).", "r²SCAN+rVV10 search for saddles and their ends in the DFT code, with the learned potential PET-MAD choosing the steps, 2 runs (125 atoms): 582 to 586 s each on 16 vCPUs (AMD EPYC).", "search for the lowest product with the learned potential PET-MAD and D3(BJ) (125 atoms): 358 s on 16 vCPUs (AMD EPYC).", "rev-vdW-DF2 single point, with a search for lower electronic states, 3 runs (120 to 125 atoms): 67 to 83 s each on 16 vCPUs (AMD EPYC, AMD EPYC 9755).", "RPBE single point, with a search for lower electronic states, 3 runs (120 to 125 atoms): 45 to 110 s each on 16 vCPUs (AMD EPYC 9755, Intel Xeon, Intel Xeon 6975P-C).", "HSE06-D3(BJ) single point, with a search for lower electronic states, 3 runs (120 to 125 atoms): 13 to 17 s each on one H100.", "ωB97M-V single point, with a search for lower electronic states, 3 runs (120 to 125 atoms): 26 to 32 s each on one H100.", "rev-vdW-DF2 single point of a molecule in the DFT code, with a search for lower electronic states (5 atoms): 19 s on 8 vCPUs (Intel Xeon).", "RPBE single point of a molecule in the DFT code, with a search for lower electronic states (5 atoms): 7 s on 8 vCPUs (AMD EPYC).", "HSE06-D3(BJ) single point of a molecule in the DFT code, with a search for lower electronic states (5 atoms): 25 s on 8 vCPUs (AMD EPYC).", "ωB97M-V single point of a molecule in the DFT code, with a search for lower electronic states (5 atoms): 38 s on 8 vCPUs (AMD EPYC).", "rev-vdW-DF2 single points on 3 structures in the DFT code, with a search for lower electronic states (125 atoms): 264 s on 16 vCPUs (Intel Xeon 6975P-C).", "RPBE single points on 3 structures in the DFT code, with a search for lower electronic states (125 atoms): 121 s on 16 vCPUs (AMD EPYC).", "HSE06-D3(BJ) single points on 3 structures in the DFT code, with a search for lower electronic states (125 atoms): 41 s on one H100.", "ωB97M-V single points on 3 structures in the DFT code, with a search for lower electronic states (125 atoms): 95 s on one H100.", "r²SCAN+rVV10 force constants by finite differences in the DFT code, 5 runs (120 to 125 atoms): 225 to 1,022 s each on 16 vCPUs (AMD EPYC, AMD EPYC 9755).", "r²SCAN+rVV10 force constants by finite differences in the DFT code (5 atoms): 88 s on 8 vCPUs (AMD EPYC)."]}